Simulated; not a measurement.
{"formula": "Sr3CoTaO7", "space_group": "Aea2", "property": "electric field gradients and quadrupole couplings", "method": {"name": "r²SCAN+U (U = 2.3 eV on Co)", "program": "dft", "known_error": "In our tests on 74 crystals, none a known magnet or with a U, 83 quadrupole couplings lay typically 10% from the measured ones, but small ones can be far off, and in four salts with nearly degenerate d orbitals Fe's Mössbauer splittings were mostly 1.6 to 3 times too large."}, "notes": ["The gradients are for atoms at rest. Vzz is the tensor's principal value of largest size. A coupling is the size of eQVzz/h, for the isotope's tabulated quadrupole moment Q (Stone, IAEA, INDC(NDS)-0833, 2021). A site's number counts its element's sites in the structure's order.", "Spin–orbit coupling is left out, which can move the gradients at and beside Ta. In our tests it moved some heavy elements' by next to nothing, and Bi's in Bi₂Se₃ by over half.", "The gradients are those of the magnetic state, whose order, uneven filling of the orbitals or slight distortion can give a site a gradient or an asymmetry that the structure's symmetry forbids. Where it makes a site's atoms differ, the largest is given. An NQR line leaves out the hyperfine field of that order, which would split it.", "The remaining notes are on the crystal's structure and ground state.", "In our tests on oxides, the gap in r²SCAN with a U missed measured ones by 0.5 eV on average, and was about as often too wide as too narrow.", "r²SCAN+U can choose the wrong magnetic order, or give one to a crystal that really has none.", "With a U, an order of the d orbitals can distort a crystal far more than it really does."], "caution": "Some of these results are doubtful; see the notes after them.", "structure": {"cell": {"a": 5.489, "b": 5.49, "c": 21.509}, "sites": [["Sr", "4a", 0, 0, 0], ["Sr", "4a", 0, 0, 0.1639], ["Sr", "4a", 0, 0, 0.3747], ["Co", "4a", 0, 0, 0.5764], ["Ta", "4a", 0, 0, 0.7765], ["O", "4a", 0, 0, 0.4832], ["O", "4a", 0, 0, 0.6883], ["O", "4a", 0, 0, 0.8723], ["O", "8b", 0.1976, 0.1975, 0.2796], ["O", "8b", 0.2398, 0.2621, 0.0848]], "relaxed_in": "r²SCAN+U (U = 2.3 eV on Co)", "starting_structure": "a calculated one from the Materials Project"}, "values": {"sites": {"Sr1": {"Vzz_1e21_V_per_m2": 0.76, "asymmetry": 0.25, "isotope": "87Sr", "quadrupole_coupling_size_MHz": 5.58, "highest_NQR_line_MHz": 0.924}, "Sr2": {"Vzz_1e21_V_per_m2": -0.98, "asymmetry": 0.9, "isotope": "87Sr", "quadrupole_coupling_size_MHz": 7.23, "highest_NQR_line_MHz": 1.12}, "Sr3": {"Vzz_1e21_V_per_m2": -10.0, "asymmetry": 0.49, "isotope": "87Sr", "quadrupole_coupling_size_MHz": 74.1, "highest_NQR_line_MHz": 12.1}, "Co": {"Vzz_1e21_V_per_m2": 8.97, "asymmetry": 0.29, "Vzz_axis": "towards a neighbouring O", "isotope": "59Co", "quadrupole_coupling_size_MHz": 91.1, "highest_NQR_line_MHz": 19.3}, "Ta": {"Vzz_1e21_V_per_m2": -15.9, "asymmetry": 0.01, "isotope": "181Ta", "quadrupole_coupling_size_MHz": 1222, "highest_NQR_line_MHz": 262}, "O1": {"Vzz_1e21_V_per_m2": 2.16, "asymmetry": 0.61, "isotope": "17O", "quadrupole_coupling_size_MHz": 1.34, "highest_NQR_line_MHz": 0.377}, "O2": {"Vzz_1e21_V_per_m2": -1.29, "asymmetry": 0.12, "isotope": "17O", "quadrupole_coupling_size_MHz": 0.799, "highest_NQR_line_MHz": 0.239}, "O3": {"Vzz_1e21_V_per_m2": -0.45, "asymmetry": 0.01, "isotope": "17O", "quadrupole_coupling_size_MHz": 0.279, "highest_NQR_line_MHz": 0.084}, "O4": {"Vzz_1e21_V_per_m2": -1.82, "asymmetry": 0.94, "isotope": "17O", "quadrupole_coupling_size_MHz": 1.12, "highest_NQR_line_MHz": 0.3}, "O5": {"Vzz_1e21_V_per_m2": 6.38, "asymmetry": 0.11, "isotope": "17O", "quadrupole_coupling_size_MHz": 3.95, "highest_NQR_line_MHz": 1.18}}}, "ground_state": {"method": "r²SCAN+U", "program": "dft", "energy_above_hull_meV_per_atom": 26, "magnetic_order": "antiferromagnetic", "kind_of_order_is_decided_in_this_method": false}, "notes_on_the_results": {"notes": ["By Löwdin's projections, Co's d orbitals hold 6.93 electrons, and dxy + dx²−y² − (dxz + dyz)/2 − dz² is +0.62, with z along the axis of Vzz. These counts move charge from anions to cations, so they compare only between sites with like neighbours, and to about 0.03 electron. A positive imbalance makes Vzz more positive, but uneven p orbitals, which aren't counted, often outweigh it.", "Where the asymmetry is near 1, Vzz's sign and axis say little.", "The remaining notes are on the crystal's structure and ground state.", "The crystal's relaxation began in space group P1 with 48 atoms in the primitive cell, and ended within 0.03 Å of the higher symmetry of space group Aea2.", "Against the structure on which the magnetic orders were first compared, the lowest one's relaxation strains the crystal by up to 1.3% and shifts atoms by up to 0.43 Å.", "The electrons with a U may settle in several states, and this is the lowest that a search found in this cell."]}, "run_times": {"this_property": ["r²SCAN+U single point with electric field gradients (96 atoms, 36 k-points, spin-polarised): 19 min on 16 vCPUs (AMD EPYC).", "r²SCAN+U single point (96 atoms, 36 k-points, spin-polarised): 20 min on 32 vCPUs (Intel Xeon).", "Together these used 16 vCPU-hours."]}}